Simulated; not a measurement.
{"formula": "Ba2CaF6", "space_group": "Immm", "property": "band gap under pressure", "method": {"name": "r²SCAN, from cells of slightly less and more volume with the shape and atoms relaxed, at 0 K", "program": "dft", "known_error": "In our tests of r²SCAN on nine mostly stiff crystals without moments, the gap's dE/d ln V was on average 1.0 eV from the measured one and its dE/dP 7 meV per GPa, though a soft crystal's error per GPa can be many times that."}, "notes": ["The remaining notes are on the crystal's structure and ground state.", "The gap of a halide in r²SCAN is typically 25 to 35% too narrow, by our tests."], "structure": {"cell": {"a": 4.219, "b": 5.993, "c": 12.493}, "sites": [["Ba", "4i", 0, 0, 0.3368], ["Ca", "2a", 0, 0, 0], ["F", "4h", 0, 0.278, 0.5], ["F", "8l", 0, 0.2347, 0.1536]], "relaxed_in": "r²SCAN", "starting_structure": "a calculated one from the Alexandria database"}, "values": {"gap_slope_with_pressure_meV_per_GPa": 58.3, "gap_slope_with_log_volume_eV": -3.93, "least_direct_gap_slope_with_log_volume_eV": -3.74, "hydrostatic_bulk_modulus_GPa": 67.5}, "ground_state": {"method": "r²SCAN", "program": "dft", "energy_above_hull_meV_per_atom": 43, "band_gap_eV": 7.29, "magnetic_order": "none"}, "notes_on_the_results": {"notes": ["With 2% less and more volume (steps of 0.02 in ln V), and the shape and atoms relaxed, the pressure changes by +1.41 and −1.29 GPa, which is a bulk modulus of 67.5 GPa. Each 1% of volume changes a by 0.39%, b by 0.28% and c by 0.34%.", "The r²SCAN gap changes by +78 meV when squeezed and by −80 meV when stretched, so dE/d ln V is −3.93 eV and dE/dP is 58.3 meV per GPa.", "The least direct gap changes by +74 meV when squeezed and by −75 meV when stretched, so its dE/d ln V is −3.74 eV and its dE/dP is 55.3 meV per GPa."]}, "run_times": {"this_property": ["r²SCAN relaxation in a fixed cell, 6 runs (9 atoms, 243 k-points): from 6 s (2 steps) to 12 s (3 steps) on 16 vCPUs (AMD EPYC), summing to 56 s.", "r²SCAN single point with band energies, 3 runs (9 atoms, bands at 60 k-points): from 12 s (64 k-points) to 12 s (72 k-points) on 4 vCPUs (AMD EPYC), summing to 36 s.", "Together these used 17 vCPU-minutes."]}}